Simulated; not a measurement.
{"formula": "Na2WF7", "space_group": "C2/c", "property": "band gap", "method": {"name": "HSE06, without phonons or spin–orbit coupling", "program": "dft", "known_error": "In our one test on a magnet of a 4d or 5d metal HSE06's gap was about 2 eV wider than the measured one, and in 44 magnetic insulators of 3d metals it missed by 0.7 eV on average."}, "notes": ["HSE06's band edges were sought on its k-mesh, at points where the ground state's bands lie at or near their edges, and where its own levels pointed to a narrower gap. So a place that symmetry doesn't fix is usually taken from those bands, and is only rough.", "Spin–orbit coupling, which is left out, may change this gap.", "An atomic sphere holds only a third to three quarters of a 4d or 5d ion's spin.", "Coordinates of k are in the reciprocal axes of the conventional cell.", "The remaining notes are on the crystal's structure and ground state.", "The gap in r²SCAN+U may be too narrow, but a U on Mo or W can also open a gap in a crystal that is really a metal.", "The magnetic orders were compared without spin–orbit coupling, which is strong on W, and can change which is lowest.", "r²SCAN+U can choose the wrong magnetic order, or give one to a crystal that really has none.", "A U can give moments to a compound with one d electron that really has none, as it does the metal SrVO₃, and VO₂, whose ions really pair."], "caution": "The crystal's structure or ground state is in some doubt; see the notes after the results.", "structure": {"cell": {"a": 12.35, "b": 6.201, "c": 8.547, "beta": 126.81}, "sites": [["Na", "8f", 0.1891, 0.0871, 0.2891], ["W", "4e", 0, 0.629, 0.25], ["F", "4e", 0, 0.9482, 0.25], ["F", "8f", 0.0857, 0.3249, 0.0252], ["F", "8f", 0.1228, 0.3798, 0.3804], ["F", "8f", 0.1634, 0.2963, 0.7768]], "relaxed_in": "r²SCAN+U (U = 3 eV on W)", "starting_structure": "a calculated one from the Alexandria database"}, "values": {"band_gap_eV": 2.03, "gap_type": "indirect, but nearly direct", "valence_top_at": "zone-boundary point k = (1, 0, 0)", "conduction_bottom_at": "near k = (0, 0.54, 0)", "least_direct_gap_eV": 2.06, "least_direct_gap_at": "near k = (0, 0.67, 0)", "band_gap_with_spin_orbit_eV": null, "sizes_of_the_largest_moments_within_atomic_spheres_μB": {"W": 0.47}}, "ground_state": {"method": "r²SCAN+U", "program": "dft", "energy_above_hull_meV_per_atom": 27, "band_gap_eV": 2.03, "band_gap_with_spin_orbit_eV": 2.02, "magnetic_order": "antiferromagnetic", "kind_of_order_is_decided_in_this_method": false}, "notes_on_the_results": {"notes": ["HSE06 with spin–orbit coupling isn't set up here for magnets. The change that the coupling makes in r²SCAN+U would leave a gap of 2.02 eV, but what it does to this partly filled shell there needn't hold in HSE06.", "The remaining notes are on the crystal's structure and ground state.", "The magnetic order is undecided, since the lowest states are too close to rank with confidence.", "The gap depends on the order: in r²SCAN+U and on the same k-points, another state, with a net moment of 1.0 μB per formula unit, has a gap that is 0.18 eV narrower."]}, "run_times": {"this_property": ["HSE06 single point with band energies, 2 runs (20 atoms, 36 k-points, bands at 6 k-points, spin-polarised): 82 s to 1.8 min each on 16 vCPUs (Intel Xeon).", "PBEsol+U single point, 2 runs (20 atoms, 16 k-points, spin-polarised): 7 to 8 s each on 4 vCPUs (Intel Xeon).", "PBEsol+U search for the lowest filling of the orbitals (20 atoms, 16 k-points, spin-polarised, light settings): 50 s on 4 vCPUs (Intel Xeon).", "Together these used 55 vCPU-minutes."]}}